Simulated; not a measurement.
{"formula": "K2Zn(SeO3)2", "space_group": "R-3m", "property": "lattice thermal conductivity", "of": {"temperature_K": 600}, "method": {"name": "the phonons' Boltzmann equation with three-phonon, four-phonon and isotope scattering, and wave-like tunnelling between branches, on forces from r²SCAN", "program": "The DFT code, phono3py 4.13 and FourPhonon 1.3, with our own scripts for the force constants", "known_error": "In our tests near 300 K, some in PBEsol, crystals that were too anharmonic for this method or had imaginary modes came out at 0.3 to 4 times the measured value."}, "notes": ["The crystal is taken as perfectly ordered, and any mixing of its elements on one kind of site, as in a solid solution, would usually lower the conductivity, and greatly if their masses differ widely.", "Wavevectors q are in the reciprocal axes of the conventional cell.", "The remaining notes are on the crystal's structure and ground state.", "The gap in r²SCAN is typically 20 to 30% too narrow, by our tests."], "caution": "Some of these results are doubtful; see the notes after them.", "values": {"conductivity_W_per_m_K": null}, "structure": {"cell": {"a": 5.527, "c": 18.518}, "sites": [["K", "6c", 0, 0, 0.1942], ["Zn", "3a", 0, 0, 0], ["Se", "6c", 0, 0, 0.3687], ["O", "18h", 0.1611, 0.8389, 0.5925]], "relaxed_in": "r²SCAN", "starting_structure": "a calculated one from the Open Quantum Materials Database"}, "ground_state": {"method": "r²SCAN", "program": "dft", "energy_above_hull_meV_per_atom": 0, "magnetic_order": "none"}, "notes_on_the_results": {"notes": ["The conductivity isn't settled, since at 600 K the calculated widths of its phonons are on average 15.0% of their frequencies, counting none as over 100%, and we trust this perturbation theory only up to 8%. Without four-phonon scattering, whose calculated rates are unsure once they are so high, the mean width would be 8.1%. The fitted force constants give no imaginary phonon.", "The solution itself came to 1.07 W/(m K), as a mean over directions. That and the figures below may be far off, and count as no values. In our tests, crystals that were too anharmonic mostly came out at 0.4 to 0.9 times their measured conductivities, but CuI at 4 times. The force constants were fitted to the forces in 92 randomly displaced supercells, with Born charges found by perturbation theory with r²SCAN.", "By direction, the solution came to 1.29 W/(m K) in the plane of a and b, and 0.62 along c.", "The heat capacity is 2.61 MJ/(m³ K). In displacements as large as classical thermal motion's, the cubic forces are 25% of the harmonic ones. The strongest bonds set that figure, which says little of a loosely held atom. Over all the modes, most of which carry little heat, the phonons' widths are on average 15.0% of their frequencies, and would be 8.1% without four-phonon scattering. Four-phonon collisions make 40% of the scattering of those that carry the heat.", "Half of the heat is carried by phonons below 64 cm⁻¹, and nine tenths below 354, in a spectrum that reaches 827 and whose widest gap runs from 508 to 711. Half is carried by free paths of over 1.7 nm, in modes that hold 1.6% of the heat capacity. Half is carried by phonons that are faster than 2.5 km/s, and half by those that live longer than 0.62 ps. These medians follow whichever modes still carry the heat, so more scattering can raise them. Those figures are of the mean over directions. In the worst one, half of the heat is carried by modes that hold 0.32% of the heat capacity, and the carriers' velocities have a median component that way of 2.0 km/s, and their lifetimes a median of 1.6 ps. In the best, those are 1.6%, 1.9 km/s and 0.50 ps.", "By frequency, in steps of 100 cm⁻¹ from zero, the shares of the heat are 66, 19, 5, 1, 2, 0, 0 and 7%, with 1% above 800. By branch, counted from the lowest at each wavevector, the first 6 carry 18, 23, 19, 4, 2 and 4%, and the other 27 together 29%.", "These are the 8 modes with the largest shares of the heat on this mesh of 729 wavevectors, each with its number of equivalent wavevectors, its frequency, speed and lifetime, and their joint share: branch 3 at q = (1/9, 0, 0), ×6, 44 cm⁻¹, 5.5 km/s, 3.0 ps, 6.6%; branch 3 at q = (1/9, 0, 1/3), ×6, 48 cm⁻¹, 5.2 km/s, 2.4 ps, 3.9%; branch 3 at q = (0, 1/9, 1/3), ×6, 46 cm⁻¹, 5.0 km/s, 1.8 ps, 2.6%; branch 2 at q = (0, 1/9, 1/3), ×6, 29 cm⁻¹, 3.4 km/s, 3.7 ps, 2.4%; branch 1 at q = (1/9, 0, 0), ×6, 15 cm⁻¹, 2.0 km/s, 7.6 ps, 2.3%; branch 2 at q = (1/9, 0, 1/3), ×6, 29 cm⁻¹, 3.3 km/s, 3.5 ps, 2.3%; branch 2 at q = (1/9, 0, 0), ×6, 24 cm⁻¹, 2.9 km/s, 3.5 ps, 2.1%; branch 1 at q = (1/9, 1/9, 1/3), ×12, 36 cm⁻¹, 3.0 km/s, 2.1 ps, 1.7%. The modes nearest Γ also stand for the longer waves that the mesh misses, so their shares, and those of the lowest frequencies, depend on the mesh. The four-phonon rates are sampled at random, so the lifetime and share of a mode that is scattered mostly that way can be far off.", "It would be 54% higher without four-phonon scattering, the same with one isotope of each element, and the same by relaxation times. Tunnelling between modes gives 48% of it, or 0.51 W/(m K), which is left out of the shares of the heat above. Our own correction for the longest sound waves, which phono3py's mesh samples poorly, gives 6% of the conductivity. In grains of 100 nm, whose walls scatter every phonon, it is 1.04 W/(m K), or 97% as much. That includes 0.51 W/(m K) of tunnelling, which was calculated again with the walls' scattering added to the modes' widths. Of the heat in those grains, tunnelling aside, half is carried below 71 cm⁻¹ and nine tenths below 455, and the lowest three branches carry 58%. With tunnelling, the conductivity within such a grain is 1.26 W/(m K) along a, 1.26 along b and 0.59 along c. Tunnelling isn't calculated again for the mean values without four-phonon scattering and with one isotope of each element, but is held at 0.51 W/(m K).", "By the fitted force constants, the lowest optical mode at Γ is 50 cm⁻¹, moving the atoms mostly perpendicular to c, with 100% of its kinetic energy on O; and the lowest mode of the waves that double the cell, at q = (0, 0, 3/2), is 42 cm⁻¹, moving the atoms mostly perpendicular to c, with 46% of its kinetic energy on Se, 29% on O and 25% on Zn. A mode can be low because its atoms are heavy, so these shares needn't show which atom is held most loosely.", "At 600 K its phonons are strongly damped. Heat then also shifts their frequencies, which is left out, and can change the value by a third or more.", "A separate calculation of its harmonic spectrum, by frozen waves, found no imaginary mode at its own wavevectors."]}, "run_times": {"this_property": ["Drawing of randomly displaced supercells: 2 s on 4 vCPUs (AMD EPYC).", "r²SCAN single point, 62 runs: from 13 s (33 atoms, 9 k-points) to 38 s (44 atoms, 2×2×2 k-mesh) on 4 vCPUs (Intel Xeon), summing to 26 min.", "r²SCAN single point, 34 runs (55 atoms): from 5 s (6 k-points) to 38 s (12 k-points) on 16 vCPUs, summing to 5.7 min.", "r²SCAN DFPT permittivity and Born charges with their ground state (11 atoms, 4×4×4 k-mesh, further k-points of its own for the field's response): 16 s on 16 vCPUs (Intel Xeon).", "phono3py and FourPhonon, phonon Boltzmann transport with three-phonon scattering and randomly sampled four-phonon processes, after a fit of force constants to given forces (11 atoms, 729 three-phonon q-points): 2.6 min on 16 vCPUs (AMD EPYC).", "Together these used 4.0 vCPU-hours."]}}